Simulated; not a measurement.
{"formula": "FrZn2Br5", "space_group": "P2_1/m", "property": "relaxed structure and formation energy", "method": {"name": "r²SCAN+rVV10", "program": "dft", "known_error": "On compounds with a large volume per atom in our tests, it missed measured formation enthalpies by 0.06 eV per atom and volumes by 1.7% on average."}, "notes": ["A learned potential took the relaxation's first steps, and DFT finished it. No distortion of lower symmetry was looked for, except any that an order of spins or orbitals brings, so the crystal may be unstable against one.", "The values with spin–orbit coupling rest on a further run, with no atom moved. All the others leave it out.", "The hull is built from a list of measured and predicted phases of these elements, in the same method. Most of those were relaxed by a learned potential and then loosely by DFT, which in a few left the potential's cell as it was.", "A label such as Zn1 counts that element's sites, in the structure's order.", "The formation energy is relative to bcc Fr (a calculated form, as the solid has never been made), hcp Zn and solid Br₂.", "Our list of phases has no other structure of this formula, so none was compared.", "Nearly all the compounds of Fr from which the hull is built are copies of like elements' compounds, so a missing competing phase is likelier than usual.", "Francium has no stable isotope, so this crystal is radioactive.", "The gap of a halide in r²SCAN+rVV10 is typically 25 to 35% too narrow, by our tests.", "With spin–orbit coupling a gap in r²SCAN+rVV10 is usually too narrow, so it needn't be nearer the real one than the gap without."], "structure": {"cell": {"a": 8.087, "b": 6.066, "c": 11.28, "beta": 109.22}, "sites": [["Fr", "2e", 0.0219, 0.25, 0.2662], ["Zn", "2e", 0.3832, 0.25, 0.0491], ["Zn", "2e", 0.463, 0.25, 0.6948], ["Br", "2e", 0.0895, 0.25, 0.9409], ["Br", "2e", 0.1625, 0.25, 0.6143], ["Br", "2e", 0.5253, 0.25, 0.2661], ["Br", "2e", 0.5949, 0.25, 0.9368], ["Br", "2e", 0.6915, 0.25, 0.617]], "relaxed_in": "r²SCAN+rVV10", "before_relaxation": {"source": "a guess, made by putting other elements into another crystal's structure, with its cell estimated from like compounds, by learned potentials and a fit to DFT's volumes", "space_group": "P2_1/m", "cell": {"a": 8.3, "b": 6.179, "c": 11.204, "beta": 107.46}, "sites": [["Fr", "2e", 0.0139, 0.25, 0.2696], ["Zn", "2e", 0.3752, 0.25, 0.0484], ["Zn", "2e", 0.4793, 0.25, 0.697], ["Br", "2e", 0.0914, 0.25, 0.941], ["Br", "2e", 0.1871, 0.25, 0.6164], ["Br", "2e", 0.5049, 0.25, 0.2661], ["Br", "2e", 0.5911, 0.25, 0.9389], ["Br", "2e", 0.7102, 0.25, 0.6219]]}}, "values": {"formation_energy_eV_per_atom": -1.242, "energy_above_hull_meV_per_atom": 49, "band_gap_eV": 3.74, "gap_is_direct": true, "least_direct_gap_eV": 3.74, "density_g_per_cm3": 4.79, "volume_Å3_per_atom": 32.66, "magnetic_order": "none", "formation_energy_with_spin_orbit_eV_per_atom": -1.239, "band_gap_with_spin_orbit_eV": 3.57, "least_direct_gap_with_spin_orbit_eV": 3.57, "dimensions_of_bonding": 3, "is_polar": false, "nearest_neighbours_Å": {"Zn–Br": 2.29, "Fr–Br": 3.71}, "neighbours": {"Fr": "11 Br at 3.71 to 4.16 Å", "Zn1": "5 Br (3 at 2.29 to 2.44 and 2 at 3.04 Å) [distorted ZnBr₅ trigonal bipyramid]", "Zn2": "5 Br (2 at 2.29 to 2.30, 1 at 2.58 and 2 at 3.06 Å, the nearest two 137° apart) [distorted ZnBr₅ trigonal bipyramid]", "Br1 and Br2": "1 Zn at 2.29 to 2.30 Å and 3 Fr at 3.71 to 3.88 Å", "Br3": "3 Zn (1 at 2.34 and 2 at 3.06 Å) and 2 Fr at 4.02 and 4.07 Å", "Br4": "4 Zn (1 at 2.44, 1 at 2.58 and 2 at 3.04 Å, the nearest two 116° apart) and 1 Fr at 4.16 Å", "Br5": "1 Zn at 2.29 Å and 2 Fr at 3.78 Å"}, "shortest_distances_of_other_pairs_Å": {"Zn–Zn": 3.92}, "lowest_mixture_of_other_formulas": [{"formula": "ZnBr2", "space_group": "I4_1/acd", "share_of_atoms": 0.562, "formation_energy_eV_per_atom": -1.011, "structure_is_from": "the Materials Project"}, {"formula": "Fr2ZnBr4", "space_group": "Pnma", "share_of_atoms": 0.438, "formation_energy_eV_per_atom": -1.649, "structure_is_by_analogy": true}], "energy_above_that_mixture_meV_per_atom": 49}, "notes_on_the_results": {"notes": ["Through its 5 Br, Zn1 shares edges with 4 Zn, and corners with 3 Zn (Zn–Br–Zn 116 to 173°). Through its 5 Br, Zn2 shares edges with 2 Zn, and corners with 3 Zn (Zn–Br–Zn 116 to 164°). That count leaves out Fr.", "The relaxed crystal is itself among the listed phases, one built by analogy with a form of CsHg₂Br₅.", "No moments survive from a start with parallel spins.", "The band gap is direct, at Γ."]}, "run_times": {"relaxation_and_ground_state": ["The learned potential PET-MAD, first guess at the structure, which DFT may not use (16 atoms): 13 s on 4 vCPUs (AMD EPYC).", "r²SCAN+rVV10 single point, 2 runs (16 atoms): 31 s (72 k-points) and 34 s (24 k-points, spin-polarised) on 16 vCPUs (Intel Xeon).", "r²SCAN+rVV10 single point (16 atoms, 12 k-points): 40 s on 4 vCPUs (Intel Xeon).", "r²SCAN+rVV10 relaxation (16 atoms, 24 k-points, 9 steps): 2.0 min on 16 vCPUs (Intel Xeon).", "r²SCAN+rVV10 single point with band energies (16 atoms, 24 k-points, bands at 55 k-points): 28 s on 16 vCPUs (Intel Xeon).", "r²SCAN+rVV10 single point with band energies (16 atoms, 24 k-points, bands at 5 k-points): 35 s on 4 vCPUs (Intel Xeon).", "r²SCAN+rVV10+SOC single point with band energies, 2 runs (16 atoms, 12 k-points): 85 s (bands at 11 k-points) and 13 min (with a search for the band edges over many further k-points) on 16 vCPUs (Intel Xeon).", "Together these used 4.8 vCPU-hours."]}}